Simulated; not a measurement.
{"material": "Au(111) on NiGe(111) (MnP structure)", "family": "metal films on silicides and a germanide", "design": {"metal": "Au(111)", "substrate": "NiGe(111)"}, "interface": "Au(111) on NiGe(111) (MnP structure)", "metal_structure": "fcc", "model": "A clean film on a clean face, at 0 K. It is strained to a common cell with at least six of its atoms to a layer, and never to a smaller one or a multiple of that, even where the two lattices match, so it usually meets the face at many different sites. The work of adhesion is the work to part them, or twice the metal's surface energy if that is less. The contact angle follows from it by the Young–Dupré equation.", "method": "r²SCAN+rVV10 with PAW at 450 eV, in the DFT code. The learned potential PET-MAD searched for the face's reconstruction and the film's placing, and DFT relaxed the lowest that it found, with the ceramic's lower half held and the film's outer layers rigid. There is no dipole correction. Each material's crystal and surface energy, and an insulator's band edges, were calculated once beforehand, and aren't among this design's timed runs.", "check_against_measurements": {"summary": "No measurement of wetting was found for these crystals, so the values are unchecked. On insulating oxides and halides, the same method's changes were 0.73 J/m² off, against 0.84 for predicting none.", "properties": {}}, "work_of_adhesion_J_per_m2": 2.06, "work_to_part_J_per_m2": 2.06, "work_to_part_before_sides_relax_J_per_m2": 2.22, "work_to_part_by_PET_MAD_J_per_m2": 1.53, "given_back_as_sides_relax_J_per_m2": {"film": 0.02, "ceramic": 0.14}, "contact_angle_degrees": 47, "metal_surface_energy_J_per_m2": 1.22, "ceramic_surface_energy_mean_of_both_faces_J_per_m2": 1.65, "first_layer_above_highest_ceramic_atom_angstrom": 2.1, "first_layer_to_nearest_ceramic_atom": {"Au–Ge": {"least_angstrom": 2.45, "mean_angstrom": 2.65, "film_atoms": 11, "film_atoms_near_the_least": 9, "near_means_within_angstrom": 0.35}, "Au–Ni": {"least_angstrom": 2.72, "mean_angstrom": 3.27, "film_atoms": 11, "film_atoms_near_the_least": 6, "near_means_within_angstrom": 0.35}}, "in_the_top_angstrom_of_a_cell_of_the_bare_face": "3 Ge", "area_angstrom2": 81.6, "film_principal_strains": [0.0238, -0.0047], "angle_as_laid_between_film_shortest_in_plane_bond_and_face_shortest_repeat_degrees": 24.0, "k_mesh": [3, 3, 1], "crystals": ["NiGe is indexed in Pnma, with a = 5.301 Å, b = 3.433 Å, c = 5.782 Å, as DFT relaxed it. It started from the Crystallography Open Database's entry 9008935, which PET-MAD relaxed first."], "structure_relaxed_by_PET_MAD": {"cell_angstrom": [[4.449, 6.46, 0.0], [-8.182, 6.46, 0.0], [0.0, 0.0, 29.266]], "elements": ["Ge", "Ge", "Ni", "Ni", "Ge", "Ge", "Ge", "Ge", "Ni", "Ni", "Ge", "Ge", "Ni", "Ni", "Ni", "Ni", "Ge", "Ge", "Ni", "Ni", "Ge", "Ge", "Ge", "Ge", "Ni", "Ni", "Ge", "Ge", "Ni", "Ni", "Ni", "Ni", "Ge", "Ge", "Ni", "Ni", "Ge", "Ge", "Ge", "Ge", "Ni", "Ni", "Ge", "Ge", "Ni", "Ni", "Ni", "Ni", "Ge", "Ge", "Ni", "Ni", "Ge", "Ge", "Ge", "Ge", "Ni", "Ni", "Ge", "Ge", "Ni", "Ni", "Ni", "Ni", "Au", "Au", "Au", "Au", "Au", "Au", "Au", "Au", "Au", "Au", "Au", "Au", "Au", "Au", "Au", "Au", "Au", "Au", "Au", "Au", "Au", "Au", "Au", "Au", "Au", "Au", "Au", "Au", "Au", "Au", "Au", "Au", "Au", "Au", "Au", "Au", "Au", "Au", "Au", "Au", "Au", "Au", "Au", "Au"], "positions_angstrom": [[0.499, 2.986, 5.5], [-1.367, 9.446, 5.5], [-1.172, 4.635, 5.874], [-3.039, 11.095, 5.874], [0.329, 6.414, 5.765], [-5.986, 6.414, 5.765], [2.953, 5.435, 5.924], [-3.363, 5.435, 5.924], [-0.063, 0.759, 6.163], [-1.93, 7.219, 6.163], [-3.851, 8.741, 6.201], [-1.985, 2.28, 6.201], [-6.076, 8.438, 6.999], [0.239, 8.438, 6.999], [1.155, 4.58, 7.229], [-5.161, 4.58, 7.229], [-1.139, 4.244, 8.124], [-3.005, 10.704, 8.124], [3.351, 5.814, 8.326], [-2.964, 5.814, 8.326], [0.335, 1.18, 8.425], [-1.531, 7.64, 8.425], [-5.253, 6.604, 8.519], [1.062, 6.604, 8.519], [-3.834, 8.442, 8.674], [-1.968, 1.981, 8.674], [-5.641, 9.999, 8.74], [-3.775, 3.539, 8.74], [0.274, 3.192, 9.642], [-1.592, 9.653, 9.642], [-0.708, 5.805, 9.914], [-7.023, 5.805, 9.914], [3.383, 5.526, 10.693], [-2.962, 5.484, 10.681], [-4.83, 6.946, 10.843], [1.487, 6.968, 10.878], [-3.404, 8.806, 10.942], [-1.522, 2.361, 10.957], [-6.964, 7.786, 11.503], [-0.725, 7.786, 11.365], [-5.693, 9.689, 10.993], [-3.81, 3.187, 11.027], [0.622, 4.702, 11.502], [-5.693, 4.696, 11.542], [-3.444, 10.751, 12.188], [-1.598, 4.335, 12.166], [-2.755, 7.107, 12.466], [-0.842, 0.715, 12.492], [-4.814, 6.659, 13.985], [1.555, 6.689, 14.167], [-6.983, 7.578, 13.981], [-0.635, 7.518, 13.762], [-6.251, 9.778, 14.378], [-4.384, 3.18, 14.459], [-0.744, 2.634, 14.104], [-2.659, 8.99, 14.001], [0.158, 4.827, 13.897], [-1.703, 11.185, 14.051], [-1.971, 5.645, 14.238], [-3.833, 12.097, 14.163], [2.488, 4.959, 12.883], [-3.83, 4.856, 12.947], [-4.791, 8.676, 12.951], [-2.819, 2.251, 13.057], [-2.392, 2.935, 16.408], [-2.67, 5.856, 16.634], [-5.33, 6.984, 16.489], [0.181, 1.706, 16.522], [-0.389, 7.629, 16.532], [-3.02, 8.778, 16.558], [-5.617, 9.946, 16.744], [-0.037, 4.699, 16.6], [-5.072, 4.102, 16.688], [-3.282, 11.69, 16.567], [2.249, 6.486, 16.599], [-1.441, 1.569, 18.966], [-1.725, 4.479, 19.007], [-4.351, 5.685, 18.998], [-6.984, 6.856, 18.951], [0.628, 6.267, 19.014], [-1.989, 7.445, 19.007], [-4.622, 8.592, 19.022], [0.89, 3.312, 19.04], [0.387, 9.183, 18.981], [-2.281, 10.388, 19.01], [-4.907, 11.573, 19.008], [-0.479, 0.183, 21.399], [-0.753, 3.12, 21.399], [-3.389, 4.294, 21.399], [-6.025, 5.469, 21.399], [1.608, 4.881, 21.399], [-1.027, 6.056, 21.399], [-3.663, 7.231, 21.399], [-6.299, 8.405, 21.399], [1.334, 7.818, 21.399], [-1.302, 8.992, 21.399], [-3.938, 10.167, 21.399], [-2.419, 2.924, 23.766], [-2.693, 5.86, 23.766], [-5.329, 7.035, 23.766], [0.217, 1.749, 23.766], [-0.332, 7.622, 23.766], [-2.967, 8.797, 23.766], [-5.603, 9.971, 23.766], [-0.057, 4.686, 23.766], [-5.055, 4.098, 23.766], [-3.242, 11.733, 23.766], [2.304, 6.448, 23.766]]}, "structure_relaxed_by_DFT": {"cell_angstrom": [[4.449, 6.46, 0.0], [-8.182, 6.46, 0.0], [0.0, 0.0, 29.266]], "elements": ["Ge", "Ge", "Ni", "Ni", "Ge", "Ge", "Ge", "Ge", "Ni", "Ni", "Ge", "Ge", "Ni", "Ni", "Ni", "Ni", "Ge", "Ge", "Ni", "Ni", "Ge", "Ge", "Ge", "Ge", "Ni", "Ni", "Ge", "Ge", "Ni", "Ni", "Ni", "Ni", "Ge", "Ge", "Ni", "Ni", "Ge", "Ge", "Ge", "Ge", "Ni", "Ni", "Ge", "Ge", "Ni", "Ni", "Ni", "Ni", "Ge", "Ge", "Ni", "Ni", "Ge", "Ge", "Ge", "Ge", "Ni", "Ni", "Ge", "Ge", "Ni", "Ni", "Ni", "Ni", "Au", "Au", "Au", "Au", "Au", "Au", "Au", "Au", "Au", "Au", "Au", "Au", "Au", "Au", "Au", "Au", "Au", "Au", "Au", "Au", "Au", "Au", "Au", "Au", "Au", "Au", "Au", "Au", "Au", "Au", "Au", "Au", "Au", "Au", "Au", "Au", "Au", "Au", "Au", "Au", "Au", "Au", "Au", "Au"], "positions_angstrom": [[0.499, 2.986, 5.5], [-1.367, 9.446, 5.5], [-1.172, 4.635, 5.874], [-3.039, 11.095, 5.874], [0.329, 6.414, 5.765], [-5.986, 6.414, 5.765], [2.953, 5.435, 5.924], [-3.363, 5.435, 5.924], [-0.063, 0.759, 6.163], [-1.93, 7.219, 6.163], [-3.851, 8.741, 6.201], [-1.985, 2.28, 6.201], [-6.076, 8.438, 6.999], [0.239, 8.438, 6.999], [1.155, 4.58, 7.229], [-5.161, 4.58, 7.229], [-1.139, 4.244, 8.124], [-3.005, 10.704, 8.124], [3.351, 5.814, 8.326], [-2.964, 5.814, 8.326], [0.335, 1.18, 8.425], [-1.531, 7.64, 8.425], [-5.253, 6.604, 8.519], [1.062, 6.604, 8.519], [-3.834, 8.442, 8.674], [-1.968, 1.981, 8.674], [-5.641, 9.999, 8.74], [-3.775, 3.539, 8.74], [0.274, 3.192, 9.642], [-1.592, 9.653, 9.642], [-0.708, 5.805, 9.914], [-7.023, 5.805, 9.914], [3.388, 5.519, 10.692], [-2.961, 5.467, 10.682], [-4.825, 6.923, 10.848], [1.489, 6.953, 10.88], [-3.397, 8.777, 10.934], [-1.516, 2.34, 10.948], [-6.969, 7.778, 11.494], [-0.722, 7.783, 11.37], [-5.68, 9.673, 10.99], [-3.805, 3.178, 11.02], [0.624, 4.7, 11.494], [-5.691, 4.691, 11.539], [-3.446, 10.708, 12.165], [-1.595, 4.294, 12.147], [-2.749, 7.104, 12.459], [-0.846, 0.729, 12.502], [-4.798, 6.651, 13.997], [1.581, 6.689, 14.144], [-6.966, 7.569, 13.975], [-0.621, 7.509, 13.774], [-6.254, 9.783, 14.348], [-4.383, 3.177, 14.448], [-0.75, 2.631, 14.1], [-2.656, 8.99, 13.98], [0.162, 4.832, 13.864], [-1.7, 11.181, 13.999], [-1.96, 5.642, 14.208], [-3.822, 12.088, 14.122], [2.489, 4.966, 12.847], [-3.824, 4.861, 12.935], [-4.794, 8.657, 12.947], [-2.828, 2.255, 13.045], [-2.414, 2.982, 16.409], [-2.681, 5.9, 16.585], [-5.337, 7.051, 16.477], [0.177, 1.758, 16.502], [-0.356, 7.654, 16.538], [-2.997, 8.803, 16.511], [-5.602, 9.993, 16.7], [-0.047, 4.73, 16.574], [-5.088, 4.151, 16.651], [-3.263, 11.727, 16.528], [2.277, 6.504, 16.567], [-1.452, 1.574, 18.898], [-1.74, 4.481, 18.918], [-4.358, 5.695, 18.934], [-6.989, 6.869, 18.874], [0.617, 6.268, 18.928], [-1.998, 7.457, 18.929], [-4.628, 8.601, 18.941], [0.882, 3.318, 18.952], [0.379, 9.19, 18.905], [-2.296, 10.392, 18.937], [-4.912, 11.587, 18.94], [-0.493, 0.177, 21.25], [-0.767, 3.114, 21.25], [-3.403, 4.288, 21.25], [-6.038, 5.463, 21.25], [1.595, 4.876, 21.25], [-1.041, 6.05, 21.25], [-3.677, 7.225, 21.25], [-6.313, 8.399, 21.25], [1.321, 7.812, 21.25], [-1.315, 8.987, 21.25], [-3.951, 10.161, 21.25], [-2.433, 2.918, 23.617], [-2.707, 5.854, 23.617], [-5.343, 7.029, 23.617], [0.203, 1.743, 23.617], [-0.345, 7.616, 23.617], [-2.981, 8.791, 23.617], [-5.617, 9.966, 23.617], [-0.071, 4.68, 23.617], [-5.068, 4.093, 23.617], [-3.255, 11.727, 23.617], [2.291, 6.442, 23.617]]}, "run_times": ["search of a film's placings with PET-MAD (108 atoms): 109 s on 16 vCPUs (AMD EPYC).", "r²SCAN+rVV10 relaxation of a slab, 5 runs (44 to 108 atoms): 118 to 878 s each on 16 vCPUs (Intel Xeon)."]}